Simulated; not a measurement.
{"formula": "La2RuZn2", "space_group": "C2/m", "property": "relaxed structure and formation energy", "method": {"name": "r²SCAN", "program": "dft", "known_error": "On alloys and other crystals with few anions or none in our tests, it missed measured formation enthalpies by 0.05 eV per atom and volumes by 1.5% on average. Its competing phases and elements may have used any of our builds. Put on one zero, their energies agreed within 0.13 meV per atom in nine of ten, but about one magnetic run in fifty ended in another state."}, "notes": ["A learned potential took the relaxation's first steps, and DFT finished it. No distortion of lower symmetry was looked for, except any that an order of spins or orbitals brings, so the crystal may be unstable against one.", "The hull is built from a list of measured and predicted phases of these elements, in the same method. Most of those were relaxed by a learned potential and then loosely by DFT, which in a few left the potential's cell as it was.", "In our tests the cohesive energies of 22 transition metals missed by 0.4 eV per atom on average, and a compound carries its elements' errors in proportion.", "The states at the Fermi level are averaged over about 0.1 eV.", "A label such as La1 counts that element's sites, in the structure's order.", "The formation energy is relative to double hcp La, hcp Ru and hcp Zn."], "caution": "Some of these results are doubtful; see the notes after them.", "values": {"formation_energy_eV_per_atom": -0.34, "energy_above_hull_meV_per_atom": 53, "cohesive_energy_eV_per_atom": 3.76, "band_gap_eV": 0.0, "states_at_fermi_level_per_eV_per_atom": 0.64, "unenhanced_sommerfeld_coefficient_mJ_per_K2_per_mol_of_atoms": 1.51, "density_g_per_cm3": 7.17, "volume_Å3_per_atom": 23.62, "magnetic_order": "none", "dimensions_of_bonding": 3, "is_polar": false, "nearest_neighbours_Å": {"Ru–Zn": 2.63, "La–Ru": 2.83}, "neighbours": {"La1": "3 Ru (2 at 2.94 and 1 at 3.50 Å), 7 Zn at 3.21 to 3.44 Å and 6 La at 3.55 to 4.01 Å", "La2": "2 Ru at 2.83 Å, 6 Zn at 3.10 to 3.39 Å and 7 La at 3.72 to 4.08 Å", "Ru": "4 Zn (1 at 2.63, 2 at 2.65 and 1 at 2.75 Å) and 5 La (2 at 2.83, 2 at 2.94 and 1 at 3.50 Å)", "Zn1": "3 Ru (2 at 2.65 and 1 at 2.75 Å), 2 Zn at 2.84 Å and 6 La at 3.21 to 3.44 Å", "Zn2": "1 Ru at 2.63 Å, 1 Zn at 2.63 Å (Ru–Zn–Zn 113°) and 7 La at 3.10 to 3.39 Å"}, "shortest_distances_of_other_pairs_Å": {"Ru–Ru": 3.95}, "lowest_mixture_of_other_formulas": [{"formula": "La5Ru3Zn2", "space_group": "I2_13", "share_of_atoms": 0.5, "formation_energy_eV_per_atom": -0.392, "structure_is_by_analogy": true}, {"formula": "La2RuZn4", "space_group": "P4/nmm", "share_of_atoms": 0.35, "formation_energy_eV_per_atom": -0.391, "structure_is_by_analogy": true}, {"formula": "LaZn2", "space_group": "Imma", "share_of_atoms": 0.15, "formation_energy_eV_per_atom": -0.4, "structure_is_from": "the Materials Project"}], "energy_above_that_mixture_meV_per_atom": 53}, "structure": {"cell": {"a": 11.207, "b": 3.953, "c": 11.311, "beta": 109.52}, "sites": [["La", "4i", 0.0057, 0, 0.345], ["La", "4i", 0.1968, 0, 0.1323], ["Ru", "4i", 0.3176, 0, 0.6945], ["Zn", "4i", 0.3095, 0, 0.4489], ["Zn", "4i", 0.4763, 0, 0.1065]], "relaxed_in": "r²SCAN", "before_relaxation": {"source": "a calculated one from the Open Quantum Materials Database", "space_group": "C2/m", "cell": {"a": 11.145, "b": 3.984, "c": 11.383, "beta": 109.86}, "sites": [["La", "4i", 0.005, 0, 0.3431], ["La", "4i", 0.1966, 0, 0.1318], ["Ru", "4i", 0.3156, 0, 0.6939], ["Zn", "4i", 0.3141, 0, 0.4488], ["Zn", "4i", 0.4747, 0, 0.1065]]}}, "notes_on_the_results": {"notes": ["In a separate calculation of its elastic constants at 0 K, a strain lowered the structure's energy, so it came out mechanically unstable. These values are for it undistorted.", "Another structure of this formula, one from Alexandria in space group C2/m too but with its atoms arranged differently, lies 5 meV per atom below the crystal. That structure has a formation energy of −0.345 eV per atom and 24.3 Å³ per atom, and is listed with 10 atoms in its primitive cell. On its own mesh of k-points, that structure's gap is zero in r²SCAN.", "No lower state came from starting with parallel spins."]}, "run_times": {"relaxation_and_ground_state": ["The learned potential PET-MAD, first guess at the structure, which DFT may not use (10 atoms): 17 s on 4 vCPUs (Intel Xeon).", "r²SCAN single point, 2 runs (10 atoms): 20 s (180 k-points, light settings) and 25 s (40 k-points, spin-polarised) on 4 vCPUs (Intel Xeon).", "r²SCAN single point, 3 runs (10 atoms): from 12 s (432 k-points) to 14 s (180 k-points, spin-polarised, light settings) on 16 vCPUs (AMD EPYC), summing to 39 s.", "r²SCAN relaxation (10 atoms, 180 k-points, 5 steps): 15 s on 16 vCPUs (AMD EPYC).", "r²SCAN single point with band energies (10 atoms, 180 k-points, bands at 277 k-points): 21 s on 16 vCPUs (AMD EPYC).", "Together these used 24 vCPU-minutes."]}}